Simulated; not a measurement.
{"formula": "Sr2YFe3O8", "space_group": "P4/mmm", "property": "refractive index and optical absorption", "method": {"name": "r²SCAN+U by independent particles, moved to HSE06's gap, without excitons, local fields, phonons or spin–orbit coupling", "program": "dft", "known_error": "We have no test on magnets, and in our tests on 54 other crystals with direct gaps over 1.2 eV, it missed the refractive index measured below the gap by 3% on average."}, "notes": ["In a magnet one shift for all transitions is crude, and those within an ion's own shell, which colour many such crystals, are missing.", "The onsets share the error of HSE06's gap. In our tests on 44 magnetic insulators of 3d metals, HSE06 missed the measured gap, mostly an edge of absorption, by 0.7 eV on average, and was usually too wide.", "The remaining notes are on the crystal's structure and ground state.", "In our tests on oxides, the gap in r²SCAN with a U missed measured ones by 0.5 eV on average, and was about as often too wide as too narrow.", "r²SCAN+U can choose the wrong magnetic order, or give one to a crystal that really has none."], "caution": "Some of these results are doubtful; see the notes after them.", "values": {"refractive_index_at_long_wavelengths": 2.1, "electronic_permittivity": 4.42, "refractive_index_at_589_nm": 2.18, "birefringence_at_long_wavelengths": 0.003, "birefringence_at_589_nm": 0.004, "abbe_number": null, "onset_of_direct_absorption_at_1_per_μm_eV": 3.43, "onset_above_band_gap_eV": 0.88, "onset_of_direct_absorption_at_10_per_μm_eV": 4.13, "direct_absorption_at_589_nm_per_μm": 0, "efficiency_of_an_ideal_solar_cell_0.5_μm_thick_by_direct_absorption_percent": 1.6}, "structure": {"cell": {"a": 3.862, "c": 11.723}, "sites": [["Sr", "2g", 0, 0, 0.3482], ["Y", "1a", 0, 0, 0], ["Fe", "1d", 0.5, 0.5, 0.5], ["Fe", "2h", 0.5, 0.5, 0.163], ["O", "2e", 0, 0.5, 0.5], ["O", "2h", 0.5, 0.5, 0.3199], ["O", "4i", 0, 0.5, 0.119]], "relaxed_in": "r²SCAN+U (U = 2.5 eV on Fe)", "starting_structure": "a calculated one from the Materials Project"}, "ground_state": {"method": "r²SCAN+U", "program": "dft", "energy_above_hull_meV_per_atom": 0, "magnetic_order": "antiferromagnetic"}, "notes_on_the_results": {"notes": ["Every transition is moved up by 1.06 eV, which makes the least direct gap 2.86 eV, as in HSE06. The band gap in HSE06 is 2.55 eV, and without phonons nothing is absorbed between the two.", "The transition across r²SCAN+U's least direct gap is forbidden or nearly so: its Kane energy 2|p|²/m is under 0.01 eV. The first transition at that point whose mean Kane energy is 1 eV or more lies 2.24 eV higher.", "Direct absorption that is under 1 per μm, but can still matter in a thick piece, begins at the least direct gap of 2.86 eV.", "Some polarisation reaches 1 per μm at 3.36 eV, and at 3.63 eV all of them do, a spread of 0.26 eV. By axis, it is first reached at 3.63 eV across c and 3.36 eV along c. In between, the strongest absorption falls back to 1.6 per μm, at 3.62 eV.", "Up to 10 eV, the mean ε₂, smoothed, has peaks of 6.4 at 5.8 eV and 4.3 at 9.2 eV.", "The mean index rises by 0.0644 from 656 to 486 nm, for an Abbe number of 18.3, which doesn't count, since with phonons the crystal would absorb some of that light across its indirect gap.", "Sunlight (AM1.5G) offers 5.7 mA/cm² above the band gap of 2.55 eV, of which a film 500 nm thick on a mirror, with no reflection at its front, absorbs 0.8 by direct transitions. With only the radiative loss of a perfect absorber with that gap, a film's efficiency would be 1.6%. With so indirect a gap a real film also absorbs with a phonon's help, as silicon does, and could be far more efficient."]}, "run_times": {"this_property": ["HSE06 single point with band energies (28 atoms, 25 k-points, bands at 4 k-points, spin-polarised): 95 s on 16 vCPUs (AMD EPYC).", "r²SCAN+U single point with independent-particle optics, 2 runs (28 atoms, 147 k-points, spin-polarised): 29 s (1 k-point for the optics, 99 empty bands) and 11 min (138 empty bands) on 16 vCPUs (AMD EPYC).", "Together these used 3.4 vCPU-hours."]}}